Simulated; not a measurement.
{"formula": "YAg2Sn2", "space_group": "P4/nmm", "property": "relaxed structure and formation energy", "method": {"name": "r²SCAN", "program": "dft", "known_error": "On alloys and other crystals with few anions or none in our tests, it missed measured formation enthalpies by 0.05 eV per atom and volumes by 1.5% on average. Its competing phases and elements may have used any of our builds. Put on one zero, their energies agreed within 0.13 meV per atom in nine of ten, but about one magnetic run in fifty ended in another state."}, "notes": ["The values with spin–orbit coupling rest on a further run, with no atom moved. All the others leave it out.", "The hull is built from a list of measured and predicted phases of these elements, in the same method. Most of those were relaxed by a learned potential and then loosely by DFT, which in a few left the potential's cell as it was.", "In our tests the cohesive energies of 22 transition metals missed by 0.4 eV per atom on average, and a compound carries its elements' errors in proportion.", "The states at the Fermi level are averaged over about 0.1 eV.", "A label such as Ag1 counts that element's sites, in the structure's order.", "The formation energy is relative to hcp Y (ferromagnetic in r²SCAN, unlike the real metal; the moments lower that metal by about 40 meV per Y atom), fcc Ag and grey Sn.", "Our list of phases has no other structure of this formula, so none was compared.", "r²SCAN puts grey tin, the reference for Sn, about 0.1 eV per atom too far below white tin, the metal (against the real difference in Mehl et al., arXiv:2010.07168). So a metal's formation energy can be about 0.1 eV too high for each Sn atom, as our fit to measured intermetallics also finds, with a wide scatter. That changes its energy above the hull only where elemental Sn is a competing phase."], "structure": {"origin_choice": 2, "cell": {"a": 4.391, "c": 12.241}, "sites": [["Y", "2c", 0.25, 0.25, 0.2222], ["Ag", "2a", 0.75, 0.25, 0], ["Ag", "2c", 0.25, 0.25, 0.646], ["Sn", "2b", 0.75, 0.25, 0.5], ["Sn", "2c", 0.25, 0.25, 0.8602]], "relaxed_in": "r²SCAN", "before_relaxation": {"source": "a guess, made by putting other elements into a known structure and scaling its cell", "space_group": "P4/nmm", "origin_choice": 2, "cell": {"a": 4.56, "c": 11.22}, "sites": [["Y", "2c", 0.25, 0.25, 0.2374], ["Ag", "2a", 0.75, 0.25, 0], ["Ag", "2c", 0.25, 0.25, 0.6388], ["Sn", "2b", 0.75, 0.25, 0.5], ["Sn", "2c", 0.25, 0.25, 0.8694]]}}, "values": {"formation_energy_eV_per_atom": -0.288, "energy_above_hull_meV_per_atom": 112, "cohesive_energy_eV_per_atom": 3.56, "band_gap_eV": 0.0, "states_at_fermi_level_per_eV_per_atom": 0.3, "unenhanced_sommerfeld_coefficient_mJ_per_K2_per_mol_of_atoms": 0.71, "density_g_per_cm3": 7.63, "volume_Å3_per_atom": 23.6, "magnetic_order": "none", "formation_energy_with_spin_orbit_eV_per_atom": -0.289, "band_gap_with_spin_orbit_eV": 0.0, "states_at_fermi_level_with_spin_orbit_per_eV_per_atom": 0.3, "dimensions_of_bonding": 3, "is_polar": false, "nearest_neighbours_Å": {"Ag–Sn": 2.62, "Y–Sn": 3.26}, "neighbours": {"Y": "8 Sn (4 at 3.26 and 4 at 4.05 Å) and 8 Ag at 3.50 Å [1 more Sn at 4.43 Å]", "Ag1": "4 Sn at 2.78 Å, 4 Ag at 3.10 Å and 4 Y at 3.50 Å", "Ag2": "5 Sn (1 at 2.62 and 4 at 2.83 Å) and 4 Y at 3.50 Å", "Sn1": "4 Ag at 2.83 Å, 4 Sn at 3.10 Å and 4 Y at 4.05 Å", "Sn2": "5 Ag (1 at 2.62 and 4 at 2.78 Å) and 4 Y at 3.26 Å"}, "lowest_mixture_of_other_formulas": [{"formula": "YAgSn", "space_group": "P6_3mc", "share_of_atoms": 0.6, "formation_energy_eV_per_atom": -0.666, "structure_is_from": "the Materials Project"}, {"formula": "Ag", "share_of_atoms": 0.2}, {"formula": "Sn", "share_of_atoms": 0.2}], "energy_above_that_mixture_meV_per_atom": 112}, "notes_on_the_results": {"notes": ["DFT reaches this structure both by itself and after a learned potential has taken the relaxation's first steps. No distortion of lower symmetry was looked for, except any that an order of spins or orbitals brings, so the crystal may be unstable against one.", "No lower state came from starting with parallel or opposed spins."]}, "run_times": {"relaxation_and_ground_state": ["The learned potential PET-MAD, first guess at the structure, which DFT may not use (10 atoms): 15 s on 4 vCPUs (AMD EPYC).", "r²SCAN single point, 10 runs: from 12 s (10 atoms, 36 k-points, spin-polarised) to 50 s (20 atoms, 64 k-points, spin-polarised, light settings) on 4 vCPUs (Intel Xeon), summing to 4.2 min.", "r²SCAN single point, 2 runs (20 atoms, 64 k-points, spin-polarised, light settings): 15 to 37 s each on 16 vCPUs (Intel Xeon).", "r²SCAN relaxation (10 atoms, 243 k-points, 4 steps): 10 s on 16 vCPUs (Intel Xeon).", "r²SCAN relaxation, 2 runs (10 atoms, 72 k-points): 16 s (2 steps) and 21 s (6 steps) on 4 vCPUs (Intel Xeon).", "r²SCAN single point with band energies (10 atoms, 196 k-points, bands at 111 k-points): 12 s on 16 vCPUs (Intel Xeon).", "r²SCAN single point with density of states (10 atoms, 147 k-points, 1,176-point k-mesh for the density of states): 8 s on 16 vCPUs (Intel Xeon).", "r²SCAN+SOC single point with density of states (10 atoms, 147 k-points, 1,176-point k-mesh for the density of states): 54 s on 16 vCPUs (Intel Xeon).", "Together these used 56 vCPU-minutes."]}}